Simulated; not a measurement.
{"formula": "Na2Mg(H2P2O7)2·4H2O", "space_group": "P2_1/m", "property": "one free layer's structure and bands, and the energy to peel it off the crystal", "method": {"name": "r²SCAN+rVV10, with HSE06 for the gap that is marked so", "program": "dft", "known_error": "In our tests its exfoliation energies lay within the wide scatter of measurements for three crystals and 35% under the one measurement for a fourth, the gaps of 11 monolayers were on average a fifth narrower than tunnelling spectra give on a substrate (which itself narrows them), and the ionisation energies of three dichalcogenides were within 0.15 eV of the usual values on a substrate, so that with the narrow gaps their affinities came out 0.4 to 0.6 eV too large, while wide-gap BN's ionisation energy was 1.5 eV too small. Those tests were all without HSE06."}, "notes": ["Energies are for each Å² that the layer has in the crystal.", "The layers touch through hydrogen atoms and may be held by hydrogen bonds, which hold none of the crystals in our tests.", "X lies along the layer's a, and Y along its b.", "The layer's values leave out spin–orbit coupling.", "The shortest contact between the crystal's layers is H–O.", "The layer was relaxed with about 14 Å of vacuum between its images, keeping its symmetry, and wasn't tested for distortions or unstable vibrations. Its cell is converged to about 0.3% by its stress, with any steps made between relaxations in fixed cells.", "The space group and the ground state are the bulk crystal's, as are the sizes of the errors in the later notes, though their warnings about the method hold for the layer too.", "The remaining notes are on the crystal's structure and ground state.", "The gap in r²SCAN+rVV10 is typically 20 to 30% too narrow, by our tests."], "caution": "Some of these results are doubtful; see the notes after them.", "structure": {"free_layer": {"layer_group_in_its_standard_setting": "p2_1/m11", "cell": {"a": 8.984, "b": 11.379, "gamma": 90.0}, "columns": ["element", "x", "y", "height_Å"], "atoms": [["Na", 0.3283, 0.25, -1.271], ["Na", 0.0646, 0.75, -1.054], ["Na", 0.9354, 0.25, 1.054], ["Na", 0.6717, 0.75, 1.271], ["Mg", 0.6717, 0.25, -1.595], ["Mg", 0.3283, 0.75, 1.595], ["H", 0.5698, 0.0166, -4.675], ["H", 0.5698, 0.4834, -4.675], ["H", 0.8679, 0.1838, -3.382], ["H", 0.8679, 0.3162, -3.382], ["H", 0.2962, 0.6828, -2.697], ["H", 0.2962, 0.8172, -2.697], ["H", 0.0149, 0.183, -1.408], ["H", 0.0149, 0.317, -1.408], ["H", 0.3253, 0.0036, -0.826], ["H", 0.3253, 0.4964, -0.826], ["H", 0.453, 0.6816, -0.723], ["H", 0.453, 0.8184, -0.723], ["H", 0.547, 0.1816, 0.723], ["H", 0.547, 0.3184, 0.723], ["H", 0.6747, 0.5036, 0.826], ["H", 0.6747, 0.9964, 0.826], ["H", 0.9851, 0.683, 1.408], ["H", 0.9851, 0.817, 1.408], ["H", 0.7038, 0.1828, 2.697], ["H", 0.7038, 0.3172, 2.697], ["H", 0.1321, 0.6838, 3.382], ["H", 0.1321, 0.8162, 3.382], ["H", 0.4302, 0.5166, 4.675], ["H", 0.4302, 0.9834, 4.675], ["P", 0.5363, 0.5006, -2.555], ["P", 0.5363, 0.9994, -2.555], ["P", 0.8122, 0.511, -1.009], ["P", 0.8122, 0.989, -1.009], ["P", 0.1878, 0.011, 1.009], ["P", 0.1878, 0.489, 1.009], ["P", 0.4637, 0.0006, 2.555], ["P", 0.4637, 0.4994, 2.555], ["O", 0.5149, 0.5338, -4.08], ["O", 0.5149, 0.9662, -4.08], ["O", 0.8011, 0.25, -3.449], ["O", 0.2304, 0.75, -2.766], ["O", 0.5272, 0.1295, -2.337], ["O", 0.5272, 0.3705, -2.337], ["O", 0.7007, 0.5452, -2.251], ["O", 0.7007, 0.9548, -2.251], ["O", 0.424, 0.5727, -1.801], ["O", 0.424, 0.9273, -1.801], ["O", 0.076, 0.25, -1.659], ["O", 0.9519, 0.5745, -1.273], ["O", 0.9519, 0.9255, -1.273], ["O", 0.8138, 0.1222, -0.943], ["O", 0.8138, 0.3778, -0.943], ["O", 0.2718, 0.0623, -0.248], ["O", 0.2718, 0.4377, -0.248], ["O", 0.4585, 0.75, -0.12], ["O", 0.5415, 0.25, 0.12], ["O", 0.7282, 0.5623, 0.248], ["O", 0.7282, 0.9377, 0.248], ["O", 0.1862, 0.6222, 0.943], ["O", 0.1862, 0.8778, 0.943], ["O", 0.0481, 0.0745, 1.273], ["O", 0.0481, 0.4255, 1.273], ["O", 0.924, 0.75, 1.659], ["O", 0.576, 0.0727, 1.801], ["O", 0.576, 0.4273, 1.801], ["O", 0.2993, 0.0452, 2.251], ["O", 0.2993, 0.4548, 2.251], ["O", 0.4728, 0.6295, 2.337], ["O", 0.4728, 0.8705, 2.337], ["O", 0.7696, 0.25, 2.766], ["O", 0.1989, 0.75, 3.449], ["O", 0.4851, 0.0338, 4.08], ["O", 0.4851, 0.4662, 4.08]], "relaxed_in": "r²SCAN+rVV10"}, "bulk_crystal": {"cell": {"a": 7.871, "b": 11.446, "c": 8.982, "beta": 113.98}, "sites": [["Na", "2e", 0.0174, 0.25, 0.0547], ["Na", "2e", 0.7692, 0.25, 0.5905], ["Mg", "2e", 0.4802, 0.25, 0.2387], ["H", "4f", 0.0622, 0.1832, 0.3776], ["H", "4f", 0.1227, 0.1817, 0.798], ["H", "4f", 0.1637, 0.5179, 0.8317], ["H", "4f", 0.2461, 0.505, 0.3686], ["H", "4f", 0.3821, 0.1822, 0.4825], ["H", "4f", 0.3727, 0.6836, 0.9656], ["P", "4f", 0.2997, 0.5117, 0.1459], ["P", "4f", 0.2985, 0.4993, 0.6614], ["O", "2e", 0.0527, 0.25, 0.8042], ["O", "2e", 0.4447, 0.25, 0.4601], ["O", "2e", 0.5543, 0.25, 0.0428], ["O", "2e", 1.009, 0.25, 0.3078], ["O", "4f", 0.1494, 0.0283, 0.7301], ["O", "4f", 0.1962, 0.5803, 0.9921], ["O", "4f", 0.2475, 0.5632, 0.2834], ["O", "4f", 0.2536, 0.0734, 0.5101], ["O", "4f", 0.2859, 0.119, 0.139], ["O", "4f", 0.3224, 0.6268, 0.6409], ["O", "4f", 0.4861, 0.0495, 0.8038]], "relaxed_in": "r²SCAN+rVV10", "starting_structure": "a measured one from the Crystallography Open Database"}}, "values": {"exfoliation_energy_meV_per_Å2": null, "exfoliation_energy_without_relaxing_the_layer_meV_per_Å2": 73.4, "layer_band_gap_eV": null, "layer_spacing_in_the_crystal_Å": 7.0, "shortest_contact_between_layers_Å": 1.53}, "ground_state": {"method": "r²SCAN+rVV10", "program": "dft", "energy_above_hull_meV_per_atom": 13, "magnetic_order": "none"}, "notes_on_the_results": {"notes": ["As the free layer relaxes it breaks or forms bonds (Na–O goes from 2.38 to 2.99 Å), so it's no longer the crystal's layer. So the relaxed layer's figures are unreliable, and none is given as a value. Its structure is given as its runs left it.", "The layer changes its shape when it's freed, with atoms moving by up to 1.4 Å.", "The layer's gap comes out indirect, with its valence top at X and its conduction bottom at Γ, but by under 0.1 eV, too little for the method to settle.", "In HSE06, by the DFT code, at the same positions and without spin–orbit coupling, the layer's gap is 6.63 eV, direct or nearly so. The crystal's gap in HSE06 is 7.34 eV.", "The lowest empty level lies so near the vacuum's that it may be a diffuse state, which spreads out from the layer's faces. Its depth, and so the gap and the affinity, can depend much on the functional."]}, "run_times": {"this_property": ["r²SCAN+rVV10 single point, 7 runs (74 atoms): from 14 s (24 k-points) to 26 s (6 k-points, cell with vacuum) on 16 vCPUs (AMD EPYC), summing to 2.1 min.", "r²SCAN+rVV10 relaxation in a fixed cell, 6 runs (74 atoms): from 41 s (24 k-points, 10 steps) to 86 s (6 k-points, cell with vacuum, 17 steps) on 16 vCPUs (AMD EPYC), summing to 5.6 min.", "r²SCAN+rVV10 single point with band energies, 2 runs (74 atoms, 6 k-points, cell with vacuum): 48 s (bands at 20 k-points) and 81 s (bands at 34 k-points) on 16 vCPUs (AMD EPYC).", "HSE06 single point with band energies (74 atoms, 4 k-points, bands at 2 k-points, cell with vacuum): 2.4 min on 32 vCPUs (Intel Xeon).", "HSE06 single point (74 atoms, 8 k-points): 26 s on 32 vCPUs (AMD EPYC).", "Together these used 4.1 vCPU-hours."]}}